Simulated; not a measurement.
{"formula": "SrLaPd4In2", "space_group": "P-6m2", "property": "Bader charges", "method": {"name": "r²SCAN, with Bader's analysis of the density", "program": "our DFT code", "known_error": "In our tests on over 100 crystals, our DFT code's and VASP's mean charges of an element differed by 0.01 e in the median, and by about 0.3 e at most, in perchlorates, where our DFT code's match a calculation with all the electrons."}, "notes": ["A Bader charge is not an oxidation state: in a salt it's usually smaller, and in an alloy it also counts how the atoms share the space.", "Our own script averages the atoms' charges, and gives any maximum of the density on a bond between two like atoms of a non-metal or metalloid to those atoms.", "Electrons between the atoms, as in an electride, count as an atom's unless the density has a maximum there."], "structure": {"cell": {"a": 4.639, "c": 9.778}, "sites": [["Sr", "1a", 0, 0, 0], ["La", "1d", "1/3", "2/3", 0.5], ["Pd", "2g", 0, 0, 0.3288], ["Pd", "2h", "1/3", "2/3", 0.1974], ["In", "2i", "2/3", "1/3", 0.2536]], "relaxed_in": "r²SCAN", "starting_structure": "a calculated one from the Open Quantum Materials Database"}, "values": {"mean_charges_e": {"Sr": 1.39, "La": 1.56, "Pd": -0.87, "In": 0.26}, "mean_basin_volumes_Å3": {"Sr": 19.8, "La": 22.0, "Pd": 23.8, "In": 22.7}}, "ground_state": {"method": "r²SCAN", "program": "our DFT code", "energy_above_hull_meV_per_atom": 14, "magnetic_order": "none"}, "run_times": {"this_property": ["Our DFT code, r²SCAN single point with Bader charges (8 atoms, 605 k-points): 27 s on 4 vCPUs (AMD EPYC)."]}}